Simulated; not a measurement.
{"formula": "Ni4ZnGa3", "space_group": "P4/mmm", "property": "Bader charges", "method": {"name": "r²SCAN, with Bader's analysis of the density", "program": "our DFT code", "known_error": "In our tests on over 100 crystals, our DFT code's and VASP's mean charges of an element differed by 0.01 e in the median, and by about 0.3 e at most, in perchlorates, where our DFT code's match a calculation with all the electrons."}, "notes": ["Sites are numbered by element in the order of the structure's list, and are given only where an element's atoms differ by 0.05 e or more.", "A Bader charge is not an oxidation state: in a salt it's usually smaller, and in an alloy it also counts how the atoms share the space.", "Our own script averages the atoms' charges, and gives any maximum of the density on a bond between two like atoms of a non-metal or metalloid to those atoms.", "Electrons between the atoms, as in an electride, count as an atom's unless the density has a maximum there."], "values": {"mean_charges_e": {"Ni": -0.32, "Zn": 0.29, "Ga": 0.33}, "charges_of_unlike_sites_e": {"Ga1": 0.35, "Ga2": 0.29, "Ga3": 0.35}, "mean_basin_volumes_Å3": {"Ni": 12.0, "Zn": 11.1, "Ga": 11.8}}, "structure": {"cell": {"a": 4.056, "c": 5.753}, "sites": [["Ni", "4i", 0, 0.5, 0.2535], ["Zn", "1a", 0, 0, 0], ["Ga", "1b", 0, 0, 0.5], ["Ga", "1c", 0.5, 0.5, 0], ["Ga", "1d", 0.5, 0.5, 0.5]], "relaxed_in": "r²SCAN", "starting_structure": "a calculated one from the Alexandria database"}, "ground_state": {"method": "r²SCAN", "program": "our DFT code", "energy_above_hull_meV_per_atom": 23, "magnetic_order": "none"}, "run_times": {"this_property": ["Our DFT code, r²SCAN single point with Bader charges (8 atoms, 864 k-points): 32 s on 4 vCPUs (AMD EPYC)."]}}